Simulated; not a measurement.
{"series": "Loss of H from SnHZ3 as a radical, in the gas", "what_changes": "the ligand Z, which stays", "about": "These values are gathered from the members' own records, and the series may have further members that aren't given here. A pair of members is compared in the methods that have both. The methods disagree on it if two put it in opposite orders, each by more than any stated margin, and it's otherwise too close to tell if one is within that margin. Signs are counted likewise. A percentage is null where the mean size is within the margin. Agreement between methods doesn't show that they're right.", "quantities": [{"quantity": "the reaction's enthalpy at 298 K, in kJ/mol", "methods_and_checks": ["Single points, in Gaussian bases, on PBE0-D3(BJ) structures, with shared vibrational and spin–orbit terms. CCSD(T) is in a triple-zeta basis, with MP2's correction to quadruple zeta. A member may never have been made. The check that follows covers only the members that are marked as within it. On 36 measured main-group bond enthalpies (nearly all to H, halogens or alkyls, and none of them to Ga or In), ωB97M-V is off by a mean of 10 kJ/mol (3.1%), and passes the marks that were set beforehand."], "members": [{"member": "SnHMe3 (Z = Me)", "note": "It's within the check.", "ωB97M-V": 320.4, "PBE0-D3(BJ)": 308.3, "r²SCAN-D4": 307.9, "ωB97M(2)": 322.4, "CCSD(T)": 323.1}, {"member": "SnHEt3 (Z = Et)", "note": "It's within the check.", "ωB97M-V": 316.8, "PBE0-D3(BJ)": 304.4, "r²SCAN-D4": 302.7, "ωB97M(2)": 318.4, "CCSD(T)": 318.5}, {"member": "SnHCl3 (Z = Cl)", "note": "It's within the check.", "ωB97M-V": 292.2, "PBE0-D3(BJ)": 277.4, "r²SCAN-D4": 275.9, "ωB97M(2)": 296.1, "CCSD(T)": 296.7}, {"member": "SnHBr3 (Z = Br)", "note": "It's within the check.", "ωB97M-V": 280.8, "PBE0-D3(BJ)": 264.9, "r²SCAN-D4": 263.4, "ωB97M(2)": 285.0, "CCSD(T)": 284.9}, {"member": "SnHI3 (Z = I)", "note": "It's within the check.", "ωB97M-V": 267.2, "PBE0-D3(BJ)": 249.4, "r²SCAN-D4": 246.9, "ωB97M(2)": 270.7, "CCSD(T)": 268.3}, {"member": "SnH(NMe2)3 (Z = NMe2, dimethylamido)", "note": "It's within the check.", "ωB97M-V": 288.3, "PBE0-D3(BJ)": 263.9, "r²SCAN-D4": 247.1, "ωB97M(2)": 286.5, "CCSD(T)": 286.0}], "agreement": {"margin": 4.0, "all methods": {"on_each_member's_sign": {"agree": 6, "disagree": 0}, "on_each_pair's_order": {"agree": 11, "disagree": 1, "too_close_to_tell": 3}}, "PBE0-D3(BJ) against ωB97M-V": {"on_each_member's_sign": {"agree": 6, "disagree": 0}, "on_each_pair's_order": {"agree": 12, "disagree": 0, "too_close_to_tell": 3}, "mean_difference": -16.2, "mean_absolute_difference_as_percent_of_the_mean_size": 5.5, "mean_absolute_difference_in_changes_between_members_as_percent_of_their_mean_size": 20.9}, "r²SCAN-D4 against ωB97M-V": {"on_each_member's_sign": {"agree": 6, "disagree": 0}, "on_each_pair's_order": {"agree": 11, "disagree": 1, "too_close_to_tell": 3}, "mean_difference": -20.3, "mean_absolute_difference_as_percent_of_the_mean_size": 6.9, "mean_absolute_difference_in_changes_between_members_as_percent_of_their_mean_size": 43.2}, "ωB97M(2) against ωB97M-V": {"on_each_member's_sign": {"agree": 6, "disagree": 0}, "on_each_pair's_order": {"agree": 12, "disagree": 0, "too_close_to_tell": 3}, "mean_difference": 2.23, "mean_absolute_difference_as_percent_of_the_mean_size": 1.0, "mean_absolute_difference_in_changes_between_members_as_percent_of_their_mean_size": 10.2}, "CCSD(T) against ωB97M-V": {"on_each_member's_sign": {"agree": 6, "disagree": 0}, "on_each_pair's_order": {"agree": 12, "disagree": 0, "too_close_to_tell": 3}, "mean_difference": 1.97, "mean_absolute_difference_as_percent_of_the_mean_size": 0.9, "mean_absolute_difference_in_changes_between_members_as_percent_of_their_mean_size": 11.6}}}, {"quantity": "the length of the bond that breaks, in Å", "methods_and_checks": ["Relaxed in PBE0-D3(BJ), in the DFT code. On 33 measured gas-phase bond lengths, PBE0-D3(BJ) is off by a mean of 0.009 Å (0.5%), and passes the marks that were set beforehand."], "members": [{"member": "SnHMe3 (Z = Me)", "PBE0-D3(BJ)": 1.722}, {"member": "SnHEt3 (Z = Et)", "PBE0-D3(BJ)": 1.725}, {"member": "SnHCl3 (Z = Cl)", "PBE0-D3(BJ)": 1.694}, {"member": "SnHBr3 (Z = Br)", "PBE0-D3(BJ)": 1.698}, {"member": "SnHI3 (Z = I)", "PBE0-D3(BJ)": 1.703}, {"member": "SnH(NMe2)3 (Z = NMe2, dimethylamido)", "PBE0-D3(BJ)": 1.714}]}]}